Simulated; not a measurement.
{"formula": "Pt12In3Sn", "space_group": "P4/mmm", "property": "relaxed structure and formation energy", "method": {"name": "r²SCAN", "program": "our DFT code", "known_error": "On alloys and other crystals with few anions or none in our tests, it missed measured formation enthalpies by 0.05 eV per atom and volumes by 1.5% on average. Its competing phases and elements may have used any of our builds. Put on one zero, their energies agreed within 0.13 meV per atom in nine of ten, but about one magnetic run in fifty ended in another state."}, "notes": ["A learned potential took the relaxation's first steps, and DFT finished it. No distortion of lower symmetry was looked for, except any that an order of spins or orbitals brings, so the crystal may be unstable against one.", "The values with spin–orbit coupling rest on a further run, with no atom moved. All the others leave it out. In our tests on six compounds, our DFT code and VASP differed by 0.01 eV per atom on average in the coupling's effect on the formation energy.", "The hull is built from a list of measured and predicted phases of these elements, in the same method. Most of those were relaxed by a learned potential and then loosely by DFT, which in a few left the potential's cell as it was.", "In our tests the cohesive energies of 22 transition metals missed by 0.4 eV per atom on average, and a compound carries its elements' errors in proportion.", "The states at the Fermi level are averaged over about 0.1 eV.", "A label such as Pt1 counts that element's sites, in the structure's order.", "The formation energy is relative to fcc Pt, tetragonal In and grey Sn.", "Our list of phases has no other structure of this formula, so none was compared.", "r²SCAN puts grey tin, the reference for Sn, about 0.1 eV per atom too far below white tin, the metal (against the real difference in Mehl et al., arXiv:2010.07168). So a metal's formation energy can be about 0.1 eV too high for each Sn atom, as our fit to measured intermetallics also finds, with a wide scatter. That changes its energy above the hull only where elemental Sn is a competing phase."], "caution": "Some of these results are doubtful; see the notes after them.", "values": {"formation_energy_eV_per_atom": -0.428, "energy_above_hull_meV_per_atom": 2, "cohesive_energy_eV_per_atom": 5.34, "band_gap_eV": 0.0, "states_at_fermi_level_per_eV_per_atom": 0.69, "unenhanced_sommerfeld_coefficient_mJ_per_K2_per_mol_of_atoms": 1.64, "density_g_per_cm3": 17.97, "volume_Å3_per_atom": 16.2, "magnetic_order": "none", "formation_energy_with_spin_orbit_eV_per_atom": -0.397, "band_gap_with_spin_orbit_eV": 0.0, "states_at_fermi_level_with_spin_orbit_per_eV_per_atom": 0.53, "dimensions_of_bonding": 3, "is_polar": false, "nearest_neighbours_Å": {"Pt–In": 2.83, "Pt–Pt": 2.84, "Pt–Sn": 2.84}, "neighbours": {"Pt1, Pt3 and Pt4": "4 In at 2.83 to 2.84 Å and 8 Pt at 2.84 to 2.85 Å [cuboctahedron]", "Pt2": "4 Sn at 2.84 Å and 8 Pt at 2.84 Å [cuboctahedron]", "Pt5": "8 Pt at 2.84 Å, 2 Sn at 2.84 Å and 2 In at 2.86 Å [cuboctahedron]", "In1 and In2": "12 Pt at 2.83 to 2.86 Å [cuboctahedron]", "Sn": "12 Pt at 2.84 Å [cuboctahedron]"}, "lowest_mixture_of_other_formulas": [{"formula": "Pt3In", "space_group": "Pm-3m", "share_of_atoms": 0.5, "formation_energy_eV_per_atom": -0.433, "structure_is_from": "the Materials Project"}, {"formula": "Pt6InSn", "space_group": "P4/mmm", "share_of_atoms": 0.5, "formation_energy_eV_per_atom": -0.426, "structure_is_from": "Alexandria"}], "energy_above_that_mixture_meV_per_atom": 2}, "structure": {"cell": {"a": 4.013, "c": 16.091}, "sites": [["Pt", "1a", 0, 0, 0], ["Pt", "1b", 0, 0, 0.5], ["Pt", "2g", 0, 0, 0.2503], ["Pt", "4i", 0, 0.5, 0.1247], ["Pt", "4i", 0, 0.5, 0.375], ["In", "1c", 0.5, 0.5, 0], ["In", "2h", 0.5, 0.5, 0.2487], ["Sn", "1d", 0.5, 0.5, 0.5]], "relaxed_in": "r²SCAN", "before_relaxation": {"source": "a calculated one from the Alexandria database", "space_group": "P4/mmm", "cell": {"a": 4.052, "c": 16.192}, "sites": [["Pt", "1a", 0, 0, 0], ["Pt", "1b", 0, 0, 0.5], ["Pt", "2g", 0, 0, 0.2502], ["Pt", "4i", 0, 0.5, 0.1247], ["Pt", "4i", 0, 0.5, 0.3749], ["In", "1c", 0.5, 0.5, 0], ["In", "2h", 0.5, 0.5, 0.2487], ["Sn", "1d", 0.5, 0.5, 0.5]]}}, "notes_on_the_results": {"notes": ["The relaxed crystal is itself among the listed phases, one from Alexandria.", "No lower state came from starting with parallel or opposed spins.", "Spin–orbit coupling's change in the states at the Fermi level is so large that it may come from a sharp peak in the density of states, and is then unreliable."]}, "run_times": {"relaxation_and_ground_state": ["The learned potential PET-MAD, first guess at the structure, which DFT may not use (16 atoms): 10 s on 4 vCPUs (Intel Xeon).", "Our DFT code, r²SCAN single point, 13 runs (16 atoms): from 23 s to 62 s (both of those: 144 k-points, spin-polarised, light settings) on 4 vCPUs, summing to 8.3 min.", "Our DFT code, r²SCAN single point, 2 runs (16 atoms): 12 s (144 k-points, spin-polarised, light settings) and 20 s (864 k-points) on 16 vCPUs (AMD EPYC).", "Our DFT code, r²SCAN relaxation (16 atoms, 243 k-points, 4 steps): 19 s on 16 vCPUs (Intel Xeon).", "Our DFT code, r²SCAN single point with band energies (16 atoms, 196 k-points, bands at 103 k-points): 15 s on 16 vCPUs (AMD EPYC).", "Our DFT code, r²SCAN single point with density of states (16 atoms, 98 k-points, 784-point k-mesh for the density of states): 14 s on 16 vCPUs (AMD EPYC).", "Our DFT code, r²SCAN+SOC single point with density of states (16 atoms, 98 k-points, 784-point k-mesh for the density of states): 53 s on 16 vCPUs (AMD EPYC).", "Together these used 69 vCPU-minutes."]}}